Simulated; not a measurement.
{"formula": "ZrNi5Zn7", "space_group": "Imm2", "property": "Bader charges", "method": {"name": "r²SCAN, with Bader's analysis of the density", "program": "our DFT code", "known_error": "In our tests on over 100 crystals, our DFT code's and VASP's mean charges of an element differed by 0.01 e in the median, and by about 0.3 e at most, in perchlorates, where our DFT code's match a calculation with all the electrons."}, "notes": ["Sites are numbered by element in the order of the structure's list, and are given only where an element's atoms differ by 0.05 e or more.", "A Bader charge is not an oxidation state: in a salt it's usually smaller, and in an alloy it also counts how the atoms share the space.", "Our own script averages the atoms' charges, and gives any maximum of the density on a bond between two like atoms of a non-metal or metalloid to those atoms.", "Electrons between the atoms, as in an electride, count as an atom's unless the density has a maximum there."], "values": {"mean_charges_e": {"Zr": 1.62, "Ni": -0.4, "Zn": 0.06}, "charges_of_unlike_sites_e": {"Zn1": 0.03, "Zn2": 0.12, "Zn3": 0.01, "Zn4": 0.03, "Zn5": 0.09}, "mean_basin_volumes_Å3": {"Zr": 14.6, "Ni": 12.6, "Zn": 13.2}}, "structure": {"cell": {"a": 4.911, "b": 8.338, "c": 8.294}, "sites": [["Zr", "2a", 0, 0, 0], ["Ni", "2b", 0, 0.5, 0.3216], ["Ni", "8e", 0.2471, 0.246, 0.7933], ["Zn", "2a", 0, 0, 0.3561], ["Zn", "2a", 0, 0, 0.6732], ["Zn", "2b", 0, 0.5, 0.7632], ["Zn", "4d", 0, 0.2905, 0.5398], ["Zn", "4d", 0, 0.3435, 0.0493]], "relaxed_in": "r²SCAN", "starting_structure": "a calculated one from the Alexandria database"}, "ground_state": {"method": "r²SCAN", "program": "our DFT code", "energy_above_hull_meV_per_atom": 32, "magnetic_order": "none"}, "run_times": {"this_property": ["Our DFT code, r²SCAN single point with Bader charges (13 atoms, 500 k-points): 21 s on 16 vCPUs (AMD EPYC)."]}}